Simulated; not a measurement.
{"material": "amorphous SiO₂/largely crystalline HfO₂ with an oxide layer of 75% Tc and 25% Ge", "family": "dipole layers between amorphous silica and largely crystalline hafnia", "design": {"dopant": "Ge", "codopant": "Tc", "share": 75}, "added_cations_1e14_per_cm2": {"Ge": 1.81, "Tc": 5.44}, "method": "Learned potentials made this structure. NEP89 quenched the two films, and PET-MAD relaxed them, and then, with every mass set to 25 u, melted the middle of the stack at 5000 K, held it at 3200 K for 4.5 ps, cooled it to 1400 K in 9 ps and then to 100 K, and relaxed it. r²SCAN at 500 eV (PAW, Γ point, dipole correction) then relaxed it for up to 12 steps, towards 0.12 eV/Å. Atoms tagged 0 stayed where the potentials put them, and those tagged 2 moved as one body. The undoped stacks' and crystalline oxides' values were calculated beforehand in the DFT code, with the same PAW files. A threshold shift is the vacuum step of a blank, which is the same stack with a layer of HfO₂, less this stack's. In trials with Tc alone, no chain of bonds joined the silica to the hafnia in 8 of 11 cells. The shift of such a cell is that of two separate faces with the oxide between them, and not of a bonded gate stack.", "check_against_measurements": "This method missed its check: for six elements, differences between mean shifts were 0.32 V off, where 0.25 was allowed and predicting no change gives 0.44. That supports a large change's direction, and not its size. The other quantities are unchecked. No measured shift was compared for Ge. No measured shift was compared for Tc.", "limits": "There is no silicon channel, gate metal or fixed charge, and the layer was put at the interface by hand. The potentials have no explicit long-range electrostatics. PET-MAD's energies favour large dipoles more than r²SCAN's do, so it probably exaggerates differences between layers. The slab's free faces can set its gap. The melt's height is fixed by an assumed volume for each oxide, which the added thickness mostly repeats.", "note": "This is one small glass. Its step scatters from glass to glass by 0.6 to 1.2 V, depending on the layer, so only the mean of many is a prediction. A state's shares are as the DFT code divides it among the atoms, and another division would give other shares.", "zero_of_the_shifts": "The blank only adds HfO₂ to HfO₂, which should shift nothing, yet its vacuum step lies 0.26 ± 0.05 V from that of the stack with no layer, for an unknown cause. So the zero of these shifts is unsure by about that much, and those from the blank were mostly more negative than the measured ones.", "r2SCAN": {"vacuum_step_hafnia_less_silica_eV": -0.092, "slab_gap_eV": 1.715, "highest_filled_state_shares": {"O": 0.95, "Si": 0.0, "Hf": 0.05, "Tc": 0.0, "Ge": 0.0}, "lowest_empty_state_shares": {"O": 0.48, "Si": 0.0, "Hf": 0.03, "Tc": 0.49, "Ge": 0.0}, "threshold_shift_V": -1.733, "largest_force_left_eV_per_angstrom": 0.447, "dopants": {"Ge": {"effective_coordination_number": 3.92, "oxygen_bond_angstrom": 1.753, "share_of_its_oxygens_on_Si": 0.12, "share_of_its_oxygens_on_Hf": 0.75}, "Tc": {"effective_coordination_number": 3.86, "oxygen_bond_angstrom": 1.713, "share_of_its_oxygens_on_Si": 0.04, "share_of_its_oxygens_on_Hf": 0.38}}, "Si_O_Si_bridges": 47, "oxygens_on_one_Si": 2, "O_O_bonds": 0}, "structure_from_the_learned_potentials": {"cell_angstrom": [10.5, 10.5, 32.0], "elements": "O Si O O O O O O Si Si O O O Si O O O Si O O Si O O O Si Si O Si Si Si Si O O O O O O Si Si O Si O Si O O O O O Si Si O O O Si O O O Si O O Si O Si O O Si Si O O O O O Hf O O O Hf O O O O O O O O O Hf O Hf O O O O O O O Hf O O O O O Hf O Hf O O O Hf O Hf Hf Hf O O O Hf O Hf Hf O O O Hf Hf O Hf O Hf O O Hf O O O Hf O Hf Hf Hf O Hf O O Tc O O Tc O Tc O O O O O O O O O O O O O O Tc Ge Ge O O O O O O O Tc O Tc", "tags": "110000110001111101010001101100011000100010010101110001001001010101101000212111222211222212122122111221111212222212121111211221222122111112122111111111111111111111111111111111111", "positions_angstrom": [[10.313, 4.169, 12.243], [0.735, 1.202, 9.519], [7.84, 9.416, 5.931], [8.157, 5.403, 7.72], [1.144, 0.239, 6.178], [3.814, 4.537, 5.918], [6.395, 8.784, 10.669], [4.437, 1.371, 20.525], [5.002, 1.686, 6.453], [2.759, 5.348, 6.881], [5.724, 2.92, 5.708], [4.258, 1.762, 12.524], [6.617, 0.954, 10.054], [4.134, 0.276, 13.192], [7.587, 5.1, 11.923], [5.852, 7.018, 12.395], [7.448, 3.324, 9.229], [9.215, 5.268, 11.643], [1.737, 1.59, 8.3], [2.664, 10.172, 12.837], [8.158, 5.497, 6.093], [0.932, 2.723, 5.98], [3.029, 6.828, 6.3], [9.303, 5.084, 10.023], [9.516, 8.369, 11.979], [9.995, 9.21, 8.983], [9.631, 8.573, 10.379], [0.897, 3.012, 11.79], [6.322, 9.556, 6.497], [4.019, 7.942, 6.915], [8.679, 4.283, 8.771], [5.497, 5.699, 10.182], [9.705, 6.747, 12.153], [1.177, 5.092, 6.78], [6.14, 9.698, 8.115], [0.122, 8.522, 5.935], [0.824, 1.626, 12.683], [4.744, 5.787, 8.777], [5.435, 4.437, 6.162], [9.903, 0.354, 9.033], [6.008, 5.551, 11.745], [5.652, 0.36, 5.837], [0.051, 3.935, 6.558], [4.957, 4.443, 12.363], [9.838, 3.474, 7.952], [4.888, 2.948, 10.288], [8.956, 8.503, 7.971], [1.439, 0.2, 10.6], [1.23, 0.088, 12.227], [6.106, 2.396, 9.378], [4.578, 7.365, 8.352], [5.369, 8.294, 6.083], [9.338, 4.465, 5.604], [6.399, 8.562, 12.529], [8.583, 6.984, 5.693], [2.973, 9.179, 6.824], [0.38, 2.565, 10.304], [1.333, 9.26, 6.782], [5.412, 1.902, 7.999], [2.493, 3.49, 11.681], [9.041, 8.372, 6.349], [5.298, 9.79, 12.629], [1.845, 1.586, 6.68], [8.047, 8.789, 12.508], [5.596, 4.886, 7.724], [4.122, 3.168, 11.744], [6.393, 9.941, 9.657], [3.397, 1.702, 6.271], [0.142, 9.405, 12.581], [3.217, 5.222, 8.464], [0.969, 8.95, 8.338], [6.674, 5.241, 5.463], [6.421, 7.784, 26.11], [5.958, 9.827, 16.792], [10.377, 6.045, 26.484], [1.248, 6.326, 22.729], [6.071, 8.816, 18.574], [1.866, 1.006, 20.785], [2.319, 9.542, 26.531], [5.124, 9.533, 26.48], [2.638, 4.286, 24.707], [10.418, 4.297, 24.52], [8.951, 7.796, 21.015], [6.812, 1.091, 21.355], [2.32, 6.036, 26.525], [7.894, 0.787, 24.719], [6.42, 0.784, 26.107], [7.566, 9.538, 26.537], [0.116, 4.251, 22.421], [10.424, 0.788, 24.524], [8.732, 1.067, 14.568], [10.37, 2.549, 26.474], [2.643, 0.786, 24.716], [1.444, 2.614, 22.642], [5.174, 7.778, 24.522], [7.896, 7.791, 24.726], [5.14, 7.833, 22.222], [2.31, 7.198, 17.85], [6.338, 8.121, 20.538], [5.167, 4.283, 24.514], [2.314, 2.54, 26.526], [4.337, 9.536, 19.128], [3.086, 0.508, 19.107], [9.158, 9.632, 22.868], [8.189, 5.876, 21.113], [10.426, 7.802, 24.531], [9.468, 2.541, 22.849], [7.89, 4.292, 24.714], [3.758, 6.035, 24.997], [7.561, 2.538, 26.525], [9.008, 6.041, 25.01], [1.17, 4.29, 26.104], [5.481, 4.494, 22.496], [5.173, 0.78, 24.519], [1.052, 7.4, 20.398], [5.123, 6.029, 26.476], [6.138, 2.61, 20.148], [5.616, 3.81, 18.404], [0.0, 7.971, 22.415], [2.874, 2.765, 21.21], [5.119, 2.536, 26.473], [1.494, 9.725, 18.658], [6.425, 9.444, 22.668], [1.176, 7.791, 26.114], [1.17, 0.79, 26.108], [4.259, 2.503, 22.867], [3.759, 9.537, 25.002], [7.566, 6.034, 26.535], [9.003, 2.542, 25.0], [7.542, 9.998, 19.227], [10.376, 9.549, 26.495], [3.754, 2.537, 24.996], [6.488, 6.217, 22.356], [6.515, 5.236, 16.304], [1.144, 9.522, 22.438], [7.82, 9.555, 21.228], [1.983, 4.612, 21.091], [6.416, 4.285, 26.102], [5.164, 0.565, 22.458], [9.012, 9.541, 25.014], [2.644, 7.789, 24.719], [0.325, 0.848, 22.342], [3.956, 9.517, 22.809], [9.208, 5.956, 22.91], [6.192, 5.386, 17.939], [9.654, 4.663, 20.76], [1.221, 2.618, 16.53], [9.131, 1.167, 18.995], [4.176, 0.401, 14.785], [7.722, 8.026, 15.529], [7.229, 7.614, 17.195], [7.066, 3.894, 21.363], [4.596, 3.964, 20.803], [6.259, 1.963, 15.804], [3.956, 5.915, 22.865], [9.539, 0.368, 20.611], [10.322, 2.346, 19.102], [3.653, 7.333, 20.874], [3.295, 4.407, 16.804], [6.452, 8.417, 14.34], [5.08, 6.665, 18.266], [6.925, 2.324, 12.987], [7.662, 2.144, 18.813], [9.506, 0.376, 17.585], [1.135, 7.994, 18.728], [5.071, 0.695, 16.241], [2.578, 6.195, 21.593], [8.86, 9.236, 15.592], [2.631, 2.739, 19.063], [8.534, 6.7, 14.921], [0.936, 4.848, 18.105], [10.146, 7.764, 17.997], [7.554, 5.623, 19.019], [8.325, 3.749, 14.871], [2.011, 3.653, 17.601], [3.929, 1.227, 17.423], [7.575, 2.281, 14.546]]}, "structure_after_r2SCAN": {"cell_angstrom": [10.5, 10.5, 32.0], "elements": "O Si O O O O O O Si Si O O O Si O O O Si O O Si O O O Si Si O Si Si Si Si O O O O O O Si Si O Si O Si O O O O O Si Si O O O Si O O O Si O O Si O Si O O Si Si O O O O O Hf O O O Hf O O O O O O O O O Hf O Hf O O O O O O O Hf O O O O O Hf O Hf O O O Hf O Hf Hf Hf O O O Hf O Hf Hf O O O Hf Hf O Hf O Hf O O Hf O O O Hf O Hf Hf Hf O Hf O O Tc O O Tc O Tc O O O O O O O O O O O O O O Tc Ge Ge O O O O O O O Tc O Tc", "tags": "110000110001111101010001101100011000100010010101110001001001010101101000212111222211222212122122111221111212222212121111211221222122111112122111111111111111111111111111111111111", "positions_angstrom": [[10.346, 4.156, 12.228], [0.743, 1.194, 9.524], [7.84, 9.416, 5.931], [8.157, 5.403, 7.72], [1.144, 0.239, 6.178], [3.814, 4.537, 5.918], [6.5, 8.765, 10.655], [4.67, 1.737, 20.503], [5.002, 1.686, 6.453], [2.759, 5.348, 6.881], [5.724, 2.92, 5.708], [4.359, 1.784, 12.564], [6.62, 0.944, 10.038], [4.218, 0.282, 13.192], [7.621, 5.118, 11.85], [5.92, 7.033, 12.411], [7.448, 3.324, 9.229], [9.256, 5.259, 11.623], [1.737, 1.59, 8.3], [2.75, 10.193, 12.797], [8.158, 5.497, 6.093], [0.932, 2.723, 5.98], [3.029, 6.828, 6.3], [9.345, 5.072, 10.003], [9.589, 8.352, 11.975], [9.995, 9.21, 8.983], [9.672, 8.562, 10.376], [0.938, 2.999, 11.794], [6.322, 9.556, 6.497], [4.019, 7.942, 6.915], [8.679, 4.283, 8.771], [5.488, 5.712, 10.185], [9.763, 6.731, 12.128], [1.177, 5.092, 6.78], [6.14, 9.698, 8.115], [0.122, 8.522, 5.935], [0.863, 1.604, 12.67], [4.744, 5.787, 8.777], [5.435, 4.437, 6.162], [9.903, 0.354, 9.033], [6.044, 5.572, 11.738], [5.652, 0.36, 5.837], [0.051, 3.935, 6.558], [5.015, 4.448, 12.367], [9.838, 3.474, 7.952], [4.903, 2.946, 10.292], [8.956, 8.503, 7.971], [1.467, 0.188, 10.583], [1.298, 0.076, 12.218], [6.112, 2.387, 9.381], [4.578, 7.365, 8.352], [5.369, 8.294, 6.083], [9.338, 4.465, 5.604], [6.476, 8.578, 12.544], [8.583, 6.984, 5.693], [2.973, 9.179, 6.824], [0.415, 2.559, 10.308], [1.333, 9.26, 6.782], [5.412, 1.902, 7.999], [2.538, 3.462, 11.692], [9.041, 8.372, 6.349], [5.371, 9.808, 12.58], [1.845, 1.586, 6.68], [8.132, 8.789, 12.514], [5.596, 4.886, 7.724], [4.171, 3.169, 11.766], [6.427, 9.927, 9.655], [3.397, 1.702, 6.271], [0.235, 9.37, 12.568], [3.217, 5.222, 8.464], [0.969, 8.95, 8.338], [6.674, 5.241, 5.463], [6.66, 8.161, 26.116], [6.222, 10.265, 16.781], [10.616, 6.423, 26.49], [1.487, 6.724, 22.718], [6.298, 9.233, 18.567], [2.072, 1.407, 20.742], [2.558, 9.919, 26.537], [5.363, 9.91, 26.486], [2.876, 4.663, 24.713], [10.657, 4.674, 24.526], [9.158, 8.17, 21.028], [7.04, 1.489, 21.388], [2.558, 6.413, 26.531], [8.132, 1.164, 24.725], [6.658, 1.162, 26.113], [7.804, 9.915, 26.543], [0.365, 4.622, 22.43], [10.663, 1.166, 24.53], [8.937, 1.688, 14.898], [10.608, 2.926, 26.48], [2.882, 1.164, 24.722], [1.695, 2.983, 22.646], [5.413, 8.156, 24.528], [8.135, 8.168, 24.732], [5.376, 8.222, 22.222], [2.58, 7.561, 17.89], [6.527, 8.568, 20.528], [5.406, 4.66, 24.52], [2.552, 2.918, 26.532], [4.549, 9.938, 19.044], [3.296, 0.901, 19.073], [9.394, 10.018, 22.867], [8.442, 6.231, 21.141], [10.665, 8.18, 24.537], [9.708, 2.92, 22.844], [8.129, 4.67, 24.72], [3.996, 6.413, 25.003], [7.799, 2.915, 26.531], [9.247, 6.418, 25.016], [1.409, 4.667, 26.11], [5.728, 4.863, 22.502], [5.412, 1.157, 24.525], [1.239, 7.857, 20.359], [5.361, 6.406, 26.482], [6.391, 2.974, 20.161], [5.85, 4.222, 18.433], [0.238, 8.365, 22.411], [3.108, 3.138, 21.199], [5.357, 2.914, 26.479], [1.708, 10.12, 18.604], [6.659, 9.826, 22.683], [1.414, 8.168, 26.12], [1.409, 1.167, 26.114], [4.49, 2.877, 22.866], [3.998, 9.914, 25.008], [7.804, 6.412, 26.541], [9.242, 2.919, 25.006], [7.763, 10.409, 19.24], [10.614, 9.926, 26.501], [3.993, 2.914, 25.002], [6.704, 6.601, 22.322], [6.808, 5.636, 16.337], [1.376, 9.914, 22.443], [8.05, 9.94, 21.243], [2.231, 4.988, 21.101], [6.654, 4.663, 26.108], [5.387, 0.946, 22.468], [9.251, 9.919, 25.02], [2.883, 8.166, 24.725], [0.553, 1.236, 22.335], [4.19, 9.9, 22.809], [9.445, 6.318, 22.915], [6.46, 5.777, 17.965], [9.909, 5.027, 20.768], [1.557, 3.036, 16.435], [9.332, 1.488, 18.948], [4.278, 0.349, 14.785], [7.927, 8.35, 15.481], [7.523, 8.052, 17.176], [7.31, 4.275, 21.361], [4.844, 4.323, 20.816], [6.164, 2.302, 15.508], [4.192, 6.276, 22.867], [9.76, 0.747, 20.596], [10.553, 2.636, 19.001], [3.875, 7.72, 20.88], [3.602, 4.844, 16.82], [6.546, 8.517, 14.346], [5.371, 7.077, 18.277], [7.227, 2.211, 12.831], [7.881, 2.518, 18.789], [9.674, 0.624, 17.572], [1.365, 8.385, 18.683], [5.156, 0.957, 16.161], [2.836, 6.561, 21.615], [8.947, 9.656, 15.374], [2.896, 3.127, 19.026], [8.825, 7.041, 14.965], [1.198, 5.204, 18.067], [10.408, 8.126, 17.898], [7.832, 6.031, 19.016], [8.054, 4.226, 14.489], [2.306, 4.047, 17.557], [4.033, 1.572, 17.311], [7.617, 2.6, 14.429]]}, "run_times": ["melt and quench of 2 cells with the learned potential PET-MAD, 64 runs (177 atoms): 2,318 to 9,558 s each on 4 vCPUs (AMD EPYC, Intel Xeon).", "r²SCAN relaxation, 124 runs (177 atoms): 171 to 2,116 s each on 16 vCPUs (AMD EPYC, Intel Xeon).", "HSE06 single point, 3 runs (177 atoms): 938 to 993 s each on 16 vCPUs (AMD EPYC)."]}